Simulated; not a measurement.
{"formula": "CoHfF6", "space_group": "R-3", "property": "effective masses", "method": {"name": "r²SCAN+U without spin–orbit coupling or phonons, as the bare bands' conductivity masses, averaged over each edge's carriers at 300 K", "program": "The DFT code and BoltzTraP2 26.3.1"}, "notes": ["A carrier's mass is the harmonic mean over directions.", "The distance to the next band is the least at one k-point, among the states within 0.1 eV of the edge.", "The masses are averaged over magnetic domains.", "The moments are held in their order, which a real crystal may have lost at 300 K. Another order, even of nearly the same energy, can halve or double a heavy mass.", "Values are capped at 50 mₑ. A heavier mass is only rough, and the interpolation's noise can make it far too light.", "These masses can depend strongly on the U, and with the same U two codes differed by a quarter in one of our tests. Real carriers in such a crystal may hop as small polarons, which are left out.", "The remaining notes are on the crystal's structure and ground state.", "In our tests on five chlorides and bromides, the gap in r²SCAN with a U was up to 1.5 eV too narrow. We have tested no fluoride, whose gap may be several eV too narrow.", "r²SCAN+U can choose the wrong magnetic order, or give one to a crystal that really has none."], "caution": "Some of these results are doubtful; see the notes after them.", "values": {"electron_mass_mₑ": "over 50", "electron_masses_by_direction_mₑ": {"in the ab plane": "over 50", "along c": "over 50"}, "electron_density_of_states_mass_mₑ": 23, "effective_density_of_conduction_states_at_300_K_per_cm3": 2.8e+21, "distance_to_the_next_conduction_band_of_its_spin_eV": 1.04, "hole_mass_mₑ": "over 50", "hole_masses_by_direction_mₑ": {"in the ab plane": "over 50", "along c": 39}, "hole_density_of_states_mass_mₑ": 30, "effective_density_of_valence_states_at_300_K_per_cm3": 4.1e+21, "distance_to_the_next_valence_band_of_its_spin_eV": 0.0}, "structure": {"cell": {"a": 5.443, "c": 13.874}, "sites": [["Co", "3a", 0, 0, 0], ["Hf", "3b", 0, 0, 0.5], ["F", "18f", 0.004, 0.4071, 0.2499]], "relaxed_in": "r²SCAN+U (U = 2.3 eV on Co)", "starting_structure": "a calculated one from the Alexandria database"}, "ground_state": {"method": "r²SCAN+U", "program": "dft", "energy_above_hull_meV_per_atom": 15, "magnetic_order": "antiferromagnetic"}, "notes_on_the_results": {"notes": ["Electrons: 120 mₑ in the ab plane and 70 along c, with a harmonic mean of 96. Their density-of-states mass, with all bands and valleys, is 23.1 mₑ. At the edge's own wavevector, the next band of its spin lies 1.09 eV higher. Among the states within 0.1 eV of the edge, that vertical distance falls to about 1.04 eV.", "Holes: 68 mₑ in the ab plane and 39.4 along c, with a harmonic mean of 55. Their density-of-states mass, with all bands and valleys, is 30.0 mₑ. At the edge's own wavevector, the next band of its spin lies 0.05 eV lower. Among the states within 0.1 eV of the edge, that vertical distance falls to zero.", "The magnetic cell is twice as large as the crystal's primitive cell. That folds the bands, so the next band can be the same one, brought from another wavevector."], "on_the_method": {"known_error": "We have no test on magnets or on bands as narrow as its electrons' and holes', whose masses depend strongly on the functional and the U, and whose real carriers often hop as small polarons."}}, "run_times": {"this_property": ["r²SCAN+U single point with band energies, 5 runs (16 atoms, 200 k-points, spin-polarised): from 28 s (bands at 132 k-points) to 74 s (bands at 320 k-points) on 16 vCPUs (AMD EPYC), summing to 3.9 min.", "BoltzTraP2, band interpolation and Boltzmann transport (16 atoms, 6 bands, 132 irreducible k-points): 4 s on 4 vCPUs (AMD EPYC).", "Together these used 63 vCPU-minutes."]}}